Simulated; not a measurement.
{"material": "amorphous Ga₅₇In₄₃ oxide", "family": "amorphous oxide semiconductors", "design": {"base": "Ga", "second": "In", "second_percent": 43, "third": null, "third_percent": 0, "fourth": null, "fourth_percent": 0}, "nominal_atomic_percent": {"Ga": 22.8, "In": 17.2, "O": 60.0}, "method": "One cell of this glass, which learned potentials quenched from the melt and DFT then relaxed. One cell's values scatter about the glass's. Springs kept the hot anions from pairing. So fast a quench leaves more disorder than a real glass has, and the composition may really crystallise or unmix. VASP then calculated the cells in r²SCAN+rVV10 at one k-point, without spin. A cell counts as relaxed if no force is over 0.15 eV/Å. A learned potential proposes how the ions follow a strain or a field, and directions in which it slides are pinned. That can leave one cell's modulus a fifth too high. The moduli are Voigt's averages, an upper bound. Neighbours are counted within 1.32 times the cation's usual distance to its three nearest anions, and their means are over the cations. The mean bond length averages each kind of bond's median. The formation energy is from the elements' crystals and molecules, whose runs had their own cutoff and k-meshes, with no correction. The electrons' responses are plain r²SCAN's. The spectrum is of independent electrons on a finer mesh, with the empty bands raised by HSE06's shift. Tauc's line is fitted where α is 30,000 to 200,000 per cm, and no gap is given where it ends well below the cells' lowest transitions. The index is at 633 nm, from ε∞ in a finite field, with that spectrum's dispersion.", "check_against_measurements": {"summary": "Against measurements on dense films and bulk glasses of oxides and oxynitrides, this method's mean error, and its root-mean-square error in a change, were: density 1% low and 5% (45 cases); Young's modulus 18% low and 21% (29 cases); index 1% high and 3% (34 cases); dielectric constant κ 3% low and 37% (76 cases); Tauc gap 13% low and 23% (31 cases, and 1 with no value). Over amorphous materials of all sorts, they were 1% high and 2% for 50 bond lengths, and 1% high and 13% for 53 coordination numbers. No formation energy or thermal conductivity was compared.", "properties": {"density": {"bar": "met", "least_change_taken_as_resolved": "12%"}, "Young's modulus": {"bar": "missed, with an error in a change of 21% (23% among films), against a bar of 11% and 64% for predicting no change", "least_change_taken_as_resolved": "26%"}, "refractive index": {"bar": "missed, with an error in a change of 4.1% among films, against a bar of 3.5% and 19% for predicting no change", "least_change_taken_as_resolved": "7%"}, "dielectric constant κ": {"bar": "missed, with an error in a change of 37% (45% among films), against a bar of 15% and 90% for predicting no change", "least_change_taken_as_resolved": "57%"}, "mean bond length": {"bar": "missed, with an error in a change of 2.7% among films, against a bar of 2% and 22% for predicting no change", "least_change_taken_as_resolved": "4%"}, "mean coordination number": {"bar": "missed, with an error in a change of 13% (15% among films), against a bar of 10% and 69% for predicting no change", "least_change_taken_as_resolved": "17%"}}}, "atoms_in_the_cell": {"Ga": 23, "In": 17, "O": 60}, "density_g_per_cm3": 6.005, "youngs_modulus_gpa": 119.141, "mean_coordination": 4.9, "mean_bond_length_angstrom": 2.01, "formation_energy_ev_per_atom": -1.912, "bulk_modulus_gpa": 122.987, "shear_modulus_gpa": 44.504, "failures": [], "structure_from_the_learned_potential": {"cubic_cell_side_angstrom": 10.796, "positions_angstrom": {"Ga": [[0.706, 3.571, 0.899], [1.884, 9.062, 5.17], [7.426, 7.24, 0.074], [5.105, 1.914, 1.489], [7.397, 9.73, 8.49], [6.494, 1.436, 7.01], [1.957, 8.865, 8.161], [2.169, 4.609, 9.08], [9.539, 9.27, 6.079], [3.661, 6.524, 5.507], [1.995, 1.367, 9.685], [1.168, 4.385, 3.474], [4.569, 10.324, 10.299], [0.316, 2.788, 7.401], [8.948, 3.104, 4.98], [7.444, 10.276, 0.648], [5.176, 4.324, 7.577], [7.631, 6.474, 7.789], [6.735, 5.542, 4.926], [5.043, 7.779, 8.368], [9.508, 6.281, 4.301], [3.993, 0.242, 3.615], [10.397, 6.704, 9.348]], "In": [[0.365, 6.234, 6.621], [1.803, 10.237, 1.578], [4.812, 8.259, 2.306], [8.041, 4.086, 1.862], [5.545, 4.609, 10.501], [2.642, 7.312, 0.062], [0.91, 1.127, 4.413], [8.034, 2.461, 9.748], [6.097, 8.887, 5.581], [4.346, 3.128, 4.859], [3.562, 0.758, 7.106], [10.221, 0.145, 9.255], [7.211, 0.819, 3.969], [8.136, 8.675, 3.182], [4.269, 5.117, 2.521], [9.826, 1.341, 1.722], [10.619, 6.813, 1.622]], "O": [[0.346, 10.053, 5.509], [7.199, 8.253, 7.324], [9.576, 7.416, 5.852], [2.933, 4.13, 3.748], [7.027, 7.274, 4.375], [0.203, 0.057, 2.83], [5.847, 4.398, 3.821], [9.319, 6.903, 10.791], [0.654, 2.767, 2.71], [4.192, 6.857, 3.758], [3.997, 4.829, 8.981], [3.962, 4.837, 6.156], [7.141, 0.838, 8.575], [1.791, 3.214, 10.243], [9.265, 5.495, 2.623], [3.258, 7.774, 8.932], [8.149, 10.634, 2.338], [9.849, 2.156, 8.566], [8.471, 4.857, 5.115], [2.685, 9.612, 3.61], [1.203, 5.936, 9.995], [8.593, 2.422, 3.263], [0.802, 0.936, 0.294], [1.213, 5.2, 1.765], [3.456, 0.871, 1.934], [1.976, 7.281, 5.652], [6.36, 6.687, 9.279], [7.891, 9.03, 10.139], [9.175, 9.963, 7.754], [4.723, 7.638, 6.544], [4.292, 6.52, 0.988], [3.665, 9.212, 0.707], [9.664, 3.261, 0.599], [5.457, 9.778, 3.686], [9.3, 5.842, 8.139], [0.271, 5.294, 4.734], [3.746, 0.864, 9.352], [6.48, 5.457, 6.763], [1.82, 1.809, 7.814], [1.359, 10.24, 9.189], [4.968, 2.547, 6.855], [6.82, 8.382, 1.521], [7.61, 2.023, 5.693], [2.77, 9.668, 6.722], [5.8, 0.325, 0.621], [6.538, 3.72, 8.871], [5.495, 0.044, 6.28], [4.347, 3.57, 1.097], [9.992, 7.873, 3.294], [6.842, 2.767, 0.775], [3.009, 1.301, 4.961], [0.467, 7.783, 8.095], [1.054, 4.494, 7.595], [8.806, 0.657, 10.743], [1.099, 8.314, 0.961], [10.603, 2.503, 5.608], [5.477, 9.468, 8.949], [6.926, 5.608, 0.889], [5.372, 1.702, 3.449], [8.056, 9.852, 4.994]]}}, "structure_relaxed_by_dft": {"cubic_cell_side_angstrom": 10.768, "positions_angstrom": {"Ga": [[0.701, 3.53, 0.892], [1.872, 9.034, 5.144], [7.422, 7.227, 0.068], [5.09, 1.925, 1.462], [7.371, 9.718, 8.465], [6.486, 1.444, 7.023], [1.95, 8.847, 8.139], [2.175, 4.615, 9.06], [9.501, 9.241, 6.073], [3.635, 6.503, 5.483], [2.003, 1.371, 9.671], [1.149, 4.345, 3.483], [4.561, 10.298, 10.274], [0.322, 2.779, 7.381], [8.924, 3.095, 4.978], [7.432, 10.249, 0.644], [5.171, 4.318, 7.556], [7.636, 6.458, 7.747], [6.693, 5.537, 4.888], [5.027, 7.736, 8.335], [9.484, 6.256, 4.295], [3.97, 0.251, 3.583], [10.372, 6.712, 9.339]], "In": [[0.349, 6.214, 6.625], [1.788, 10.209, 1.552], [4.819, 8.232, 2.3], [7.989, 4.075, 1.897], [5.535, 4.648, 10.473], [2.65, 7.3, 0.06], [0.907, 1.106, 4.397], [8.029, 2.478, 9.747], [6.08, 8.867, 5.557], [4.351, 3.108, 4.84], [3.566, 0.756, 7.085], [10.2, 0.144, 9.24], [7.172, 0.809, 3.968], [8.14, 8.656, 3.164], [4.194, 5.097, 2.491], [9.782, 1.335, 1.737], [10.623, 6.768, 1.632]], "O": [[0.331, 10.023, 5.491], [7.189, 8.235, 7.292], [9.508, 7.379, 5.857], [2.916, 4.079, 3.746], [6.972, 7.268, 4.312], [0.195, 0.027, 2.818], [5.825, 4.391, 3.761], [9.309, 6.91, 0.024], [0.632, 2.729, 2.708], [4.122, 6.838, 3.717], [3.998, 4.856, 8.951], [3.958, 4.818, 6.128], [7.102, 0.848, 8.605], [1.807, 3.214, 10.21], [9.295, 5.437, 2.621], [3.241, 7.728, 8.891], [8.133, 10.613, 2.341], [9.823, 2.159, 8.551], [8.43, 4.847, 5.097], [2.676, 9.579, 3.577], [1.201, 5.936, 9.978], [8.556, 2.415, 3.262], [0.792, 0.978, 0.308], [1.256, 5.161, 1.77], [3.426, 0.885, 1.897], [1.945, 7.254, 5.641], [6.352, 6.658, 9.256], [7.902, 9.006, 10.099], [9.144, 9.981, 7.726], [4.705, 7.62, 6.507], [4.315, 6.495, 0.95], [3.66, 9.175, 0.706], [9.619, 3.272, 0.599], [5.441, 9.766, 3.67], [9.293, 5.801, 8.138], [0.264, 5.257, 4.755], [3.757, 0.877, 9.325], [6.462, 5.452, 6.732], [1.807, 1.769, 7.792], [1.372, 10.191, 9.233], [4.95, 2.538, 6.847], [6.809, 8.374, 1.507], [7.587, 2.014, 5.688], [2.756, 9.654, 6.697], [5.785, 0.314, 0.636], [6.535, 3.726, 8.852], [5.497, 0.04, 6.275], [4.319, 3.575, 1.059], [9.991, 7.845, 3.298], [6.816, 2.749, 0.789], [3.0, 1.29, 4.949], [0.433, 7.797, 8.065], [1.082, 4.48, 7.56], [8.791, 0.662, 10.722], [1.095, 8.287, 0.964], [10.581, 2.485, 5.59], [5.462, 9.427, 8.931], [6.937, 5.601, 0.898], [5.349, 1.707, 3.43], [8.032, 9.825, 4.976]]}}, "run_times": ["melt and quench on the learned potential PET-MAD-S 1.6 (with VASP's single points, to correct its pressure), 6 runs (100 atoms): 2,013 to 3,460 s each on 16 vCPUs (AMD EPYC, Intel Xeon).", "r²SCAN+rVV10 relaxation in VASP, 6 runs (100 atoms): 1,928 to 6,054 s each on 16 vCPUs (AMD EPYC, Intel Xeon).", "r²SCAN response to a field in VASP, 4 runs (100 atoms): 1,358 to 2,849 s each on 16 vCPUs (AMD EPYC, Intel Xeon).", "r²SCAN+rVV10 force constants in VASP, 4 runs (100 atoms): 1,203 to 1,585 s each on 16 vCPUs (AMD EPYC, Intel Xeon).", "r²SCAN+rVV10 elastic constants in VASP, 6 runs (100 atoms): 2,190 to 3,897 s each on 16 vCPUs (AMD EPYC, Intel Xeon).", "HSE06 levels in VASP, 4 runs (100 atoms): 200 to 420 s each on 16 vCPUs (AMD EPYC).", "r²SCAN optical spectrum in VASP, 4 runs (100 atoms): 1,215 to 3,037 s each on 16 vCPUs (AMD EPYC)."]}